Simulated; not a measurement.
{"formula": "Ba5Ir2O10", "space_group": "C222_1", "property": "relaxed structure and formation energy", "method": {"name": "r²SCAN", "program": "Our DFT code, and our DFT code for spin–orbit coupling, in r²SCAN's locally collinear form", "known_error": "On oxides and halides in our tests, it missed measured formation enthalpies by 0.07 eV per atom and volumes by 1% on average. Its competing phases and elements may have used any of our builds. Put on one zero, their energies agreed within 0.13 meV per atom in nine of ten, but about one magnetic run in fifty ended in another state."}, "notes": ["A learned potential took the relaxation's first steps, and DFT finished it. No distortion of lower symmetry was looked for, except any that an order of spins or orbitals brings, so the crystal may be unstable against one.", "The values with spin–orbit coupling rest on a further run, with no atom moved and the spins started along c. All the others leave it out. In our tests on six compounds, our DFT code and VASP differed by 0.01 eV per atom on average in the coupling's effect on the formation energy.", "The hull is built from a list of measured and predicted phases of these elements, in the same method. Most of those were relaxed by a learned potential and then loosely by DFT, which in a few left the potential's cell as it was.", "In our tests the cohesive energies of 22 transition metals missed by 0.4 eV per atom on average, and a compound carries its elements' errors in proportion.", "A label such as Ba1 counts that element's sites, in the structure's order.", "The formation energy is relative to bcc Ba, fcc Ir and O₂ molecules.", "Its gap is called direct or indirect in the zone of the magnetic cell, which is twice as large as the crystal's primitive cell and folds its bands.", "The magnetic orders were compared without spin–orbit coupling, which is strong on Ir, and can change which is lowest.", "r²SCAN can choose the wrong magnetic order, or give one to a crystal that really has none."], "caution": "Some of these results are doubtful; see the notes after them.", "values": {"formation_energy_eV_per_atom": -2.193, "energy_above_hull_meV_per_atom": 0, "cohesive_energy_eV_per_atom": 5.3, "band_gap_eV": 0.29, "gap_is_direct": true, "least_direct_gap_eV": 0.29, "density_g_per_cm3": 7.37, "volume_Å3_per_atom": 16.31, "magnetic_order": "antiferromagnetic", "kind_of_order_is_decided_in_this_method": true, "net_moment_μB_per_formula_unit": 0.0, "formation_energy_with_spin_orbit_eV_per_atom": -2.208, "band_gap_with_spin_orbit_eV": 0.33, "dimensions_of_bonding": 3, "is_polar": false, "nearest_neighbours_Å": {"Ir–O": 1.91, "Ba–O": 2.48}, "neighbours": {"Ba1": "12 O at 2.94 to 3.08 Å [BaO₁₂ anticuboctahedron]", "Ba2": "10 O at 2.48 to 3.09 Å", "Ba3": "7 O at 2.50 to 2.94 Å [1 more O at 3.62 Å]", "Ir": "6 O at 1.91 to 2.06 Å and 1 Ir at 2.56 Å [IrO₆ octahedron, angles 83 to 94°]", "O1": "4 Ba (2 at 2.48 and 2 at 2.69 Å)", "O2 and O5": "2 Ir at 2.02 to 2.06 Å (78° apart) and 4 Ba at 2.77 to 3.05 Å", "O3 and O4": "1 Ir at 1.91 to 1.93 Å and 5 Ba at 2.60 to 3.09 Å", "O6": "1 Ir at 1.94 Å and 5 Ba (1 at 2.50 and 4 at 2.94 to 3.07 Å)"}, "shortest_distances_of_other_pairs_Å": {"Ba–Ba": 3.42, "Ba–Ir": 3.46}, "lowest_mixture_of_other_formulas": [{"formula": "Ba3IrO6", "space_group": "C2/m", "share_of_atoms": 0.588, "formation_energy_eV_per_atom": -2.226, "structure_is_from": "OQMD"}, {"formula": "Ba5Ir2O9", "space_group": "P321", "share_of_atoms": 0.269, "formation_energy_eV_per_atom": -2.23, "structure_is_by_analogy": true}, {"formula": "Ba4Ir3O10", "space_group": "Cmce", "share_of_atoms": 0.143, "formation_energy_eV_per_atom": -1.971, "structure_is_from": "the Materials Project"}], "energy_above_that_mixture_meV_per_atom": -3}, "structure": {"cell": {"a": 6.002, "b": 10.365, "c": 17.827}, "sites": [["Ba", "4b", 0, 0.1655, 0.25], ["Ba", "8c", 0.0071, 0.4991, 0.3674], ["Ba", "8c", 0.0231, 0.1629, 0.0155], ["Ir", "8c", 0.0072, 0.1673, 0.6782], ["O", "4a", 0.3689, 0, 0], ["O", "4b", 0, 0.6789, 0.25], ["O", "8c", 0.0203, 0.0118, 0.6192], ["O", "8c", 0.2165, 0.2431, 0.8838], ["O", "8c", 0.2345, 0.0959, 0.7508], ["O", "8c", 0.2416, 0.2392, 0.616]], "relaxed_in": "r²SCAN", "before_relaxation": {"source": "a guess, made by putting other elements into another crystal's structure, and relaxing or resizing it with learned potentials", "space_group": "Cmc2_1", "cell": {"a": 5.958, "b": 10.448, "c": 17.738}, "sites": [["Ba", "4a", 0, 0.0019, 0], ["Ba", "4a", 0, 0.0025, 0.2652], ["Ba", "4a", 0, 0.3181, 0.1172], ["Ba", "4a", 0, 0.3327, 0.8825], ["Ba", "4a", 0, 0.3458, 0.6486], ["Ir", "4a", 0, 0.3307, 0.4529], ["Ir", "4a", 0, 0.3358, 0.312], ["O", "4a", 0, 0.0691, 0.1326], ["O", "4a", 0, 0.1791, 0.3806], ["O", "4a", 0, 0.4812, 0.5166], ["O", "4a", 0, 0.4883, 0.2498], ["O", "8b", 0.2256, 0.2495, 0.5142], ["O", "8b", 0.2324, 0.4118, 0.3834], ["O", "8b", 0.2354, 0.2647, 0.2502]]}}, "notes_on_the_results": {"notes": ["The crystal's relaxation began in space group Cmc2_1 with 34 atoms in the primitive cell, and didn't keep that symmetry.", "Through its 12 O, Ba1 shares faces with 8 Ba and 6 Ir, and corners with 12 Ba. Through its 10 O, Ba2 shares faces with 6 Ba and 3 Ir, edges with 4 Ba, and corners with 7 Ba and 3 Ir. Through its 7 O, Ba3 shares faces with 4 Ba and 1 Ir, edges with 6 Ba, and corners with 3 Ba and 3 Ir. Through its 6 O, Ir shares faces with 7 Ba and 1 Ir, and corners with 6 Ba.", "Another structure of this formula, one built by analogy with a form of Ba₅Nb₂O₁₀, in space group Cmc2_1, lies 2 meV per atom above the crystal, which counts as a tie, and has nearly the same volume.", "Spin–orbit coupling changes the gap by at most a third, and on average narrows the direct gaps by under a third of the least one, so the bands are taken not to be inverted by it.", "Without a U, the gap in r²SCAN of a compound with moments on an open d shell can be several times too narrow.", "By the formula's charges, its Ir has four 5d electrons, and in an octahedron spin–orbit coupling usually leaves such an ion with no moment (J = 0). So the real crystal may well have no moments on Ir, and no order of them. In our tests K₂OsBr₆ and Ba₂YIrO₆ kept their moments even with the coupling, though both are really non-magnetic (Warzanowski et al., doi:10.1103/PhysRevB.108.125120, 2023; and Hammerath et al., arXiv:1707.06027, 2017).", "The two runs' gaps are 0.33 eV with the coupling and 0.30 eV without it. The gap with the coupling is given as it stands, so its difference from the ground state's own gap includes the change of PAW data. With the coupling, single spins ended up to 27° from their starting order and axis, so its changes include that.", "With spin–orbit coupling, Ir's spin density can point many ways within each atom, and r²SCAN has no unique form for that. The run with it takes the locally collinear form, which follows the spin's direction at each point. The gap and Ir's spin can depend strongly on that choice, and on the code. The projected form, which is our DFT code's default and takes only the spin along one axis, tends to give narrower gaps, and the multicollinear form wider ones. None is known to be the most accurate. We haven't tested this form's energies or densities of states against another code."]}, "run_times": {"relaxation_and_ground_state": ["The learned potential PET-MAD, first guess at the structure, which DFT may not use (34 atoms): 15 s on 4 vCPUs (AMD EPYC).", "Our DFT code, r²SCAN single point, 23 runs: from 20 s (34 atoms, 50 k-points, light settings) to 2.1 min (68 atoms, 32 k-points, spin-polarised, light settings) on 16 vCPUs, summing to 22 min.", "Our DFT code, r²SCAN relaxation, 7 runs (spin-polarised): from 99 s (68 atoms, 40 k-points, 2 steps) to 6.3 min (68 atoms, 20 k-points, 12 steps) on 16 vCPUs (AMD EPYC), summing to 22 min.", "Our DFT code, r²SCAN single point with band energies, 2 runs (68 atoms, 40 k-points, spin-polarised): 2.4 min (bands at 21 k-points) and 5.4 min (bands at 59 k-points) on 16 vCPUs (AMD EPYC).", "Our DFT code, r²SCAN single point with band energies (68 atoms, 12 k-points, bands at 13 k-points, spin-polarised): 1.8 min on 16 vCPUs (Intel Xeon).", "Our DFT code, r²SCAN+SOC single point with band energies (68 atoms, 12 k-points, bands at 13 k-points, with a search for the band edges over many further k-points): 17 min on 16 vCPUs (Intel Xeon).", "Together these used 19 vCPU-hours."]}}